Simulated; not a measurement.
{"formula": "MnSnSbO6", "space_group": "C2/c", "property": "Mössbauer parameters", "of": {"nucleus": "121Sb"}, "method": {"name": "r²SCAN", "program": "dft", "known_error": "In our tests its isomer shifts missed 16 measured ones by 0.5 mm/s on average, and its quadrupole couplings missed 83 measured ones of various elements, three of them Sb's, by 10% in the median."}, "notes": ["The parameters are for atoms at rest. Velocities are for the γ ray of 37.13 keV. They are calculated without the U, on the structure and in the magnetic order that r²SCAN+U gave. The coupling is eQVzz, for the ground level's tabulated quadrupole moment Q of −543 mb (Stone, IAEA, INDC(NDS)-0833, 2021).", "The hyperfine field rests on the calculated magnetic order, leaves out its orbital and dipolar parts, and isn't given as a value. At Sb in Pd₂MnSb it was 15% too large (Phys. Rev. C 13, OSTI 7362589).", "The isomer shift is against InSb, from the density at the nucleus by a straight line that is fitted to the measured shifts of 16 sites. In our tests that line put InSb itself at +0.47 mm/s, and not at zero. How well it ranks similar crystals hasn't been tested.", "Spin–orbit coupling is left out, which can move the gradients at and beside Sn and Sb. In our tests it moved some heavy elements' by next to nothing, and Bi's in Bi₂Se₃ by over half.", "The gradients are those of the magnetic state, whose order, uneven filling of the orbitals or slight distortion can give a site a gradient or an asymmetry that the structure's symmetry forbids.", "The remaining notes are on the crystal's structure and ground state.", "In our tests on oxides, the gap in r²SCAN with a U missed measured ones by 0.5 eV on average, and was about as often too wide as too narrow.", "r²SCAN+U can choose the wrong magnetic order, or give one to a crystal that really has none.", "With a U, an order of the d orbitals can distort a crystal far more than it really does."], "caution": "The crystal's structure or ground state is in some doubt; see the notes after the results.", "values": {"sites": {"Sb": {"isomer_shift_mm_per_s": 7.8, "quadrupole_coupling_mm_per_s": -3.84, "Vzz_1e21_V_per_m2": 8.75, "asymmetry": 0.31, "Vzz_axis": "at 79° to its shortest bond (to O)", "contact_hyperfine_field_T": null}}}, "structure": {"cell": {"a": 5.124, "b": 9.164, "c": 8.779, "beta": 91.16}, "sites": [["Mn", "4a", 0, 0, 0], ["Sn", "4e", 0, 0.3206, 0.25], ["Sb", "4e", 0, 0.6523, 0.25], ["O", "8f", 0.1684, 0.4939, 0.372], ["O", "8f", 0.1696, 0.191, 0.8679], ["O", "8f", 0.1745, 0.1509, 0.3766]], "relaxed_in": "r²SCAN+U (U = 1.7 eV on Mn)", "starting_structure": "a calculated one from the Alexandria database"}, "ground_state": {"method": "r²SCAN+U", "program": "dft", "energy_above_hull_meV_per_atom": 140, "magnetic_order": "ferromagnetic"}, "notes_on_the_results": {"notes": ["At Sb the calculation gives a contact hyperfine field of +24.3 T, counted as positive along the crystal's net spin moment.", "By Löwdin's projections, Sb's valence shell holds 0.99 s and 1.77 p electrons, of which the p orbital along the axis of Vzz holds 0.58 electrons, and the two across it 0.59 each on average. These counts move charge from anions to cations, so they compare only between sites with like neighbours, and to about 0.03 electron. In our tests an imbalance of under 0.2 electron followed the gradient poorly. In a few test crystals an s electron was worth about −19 mm/s of shift, and a p electron +1.", "The remaining notes are on the crystal's structure and ground state.", "The crystal's relaxation began in space group P-31c with 18 atoms in the primitive cell, and didn't keep that symmetry.", "The electrons with a U may settle in several states, and this is the lowest that a search found in this cell."]}, "run_times": {"this_property": ["r²SCAN single point, 3 runs (36 atoms, spin-polarised): from 38 s (24 k-points) to 83 s (90 k-points) on 16 vCPUs (AMD EPYC), summing to 3.1 min.", "r²SCAN single point with electric field gradients (36 atoms, 90 k-points, spin-polarised): 63 s on 16 vCPUs (AMD EPYC).", "Together these used 67 vCPU-minutes."]}}